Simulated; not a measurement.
{"formula": "C20H20N4", "space_group": "P-1", "property": "orbital make-up of the electronic states", "method": {"name": "r²SCAN+rVV10, with Löwdin's projections of the states", "program": "our DFT code", "known_error": "In our tests on 61 crystals, our DFT code and VASP agreed within 0.05 eV on a centre and 1 point on a share nine times in ten, but another choice of orbitals often changes a share by 10 to 60% of itself, and typically moves a centre by 0.1 eV, or by 0.3 for an early metal's d and 0.7 for a metal's p."}, "notes": ["Our DFT code projects the states on free atoms' orbitals, made orthogonal by Löwdin's method, and our own script averages over energy, so counts and shares are approximate.", "A shell's centre is the mean energy of the middle 80% of its filled states, over all its element's atoms, and its marks are the means around their 10% and 90% points. Its count includes its share of the bonds, so a formally empty shell has one too.", "Energies are from the valence-band top, and states are counted down to −12 eV. A shell may have gaps between its marks, so its centre is a mean and needn't be a level. Weight in a distant band can pull a mark far out, and the centre too.", "The shares of the highest filled and the lowest empty state are means over any states that are degenerate with them. Those within 0.3 eV can differ, since a flatter band nearby can outweigh that state.", "The rest of the states lies in shells that aren't named, such as most elements' outer s, or in no orbital, as between the atoms.", "The remaining notes are on the crystal's structure and ground state.", "In a crystal of molecules, the gap in r²SCAN+rVV10 was typically 35 to 45% narrower than by G₀W₀ in our tests."], "caution": "Some of these results are doubtful; see the notes after them.", "values": {"filled_shells": {"C 2p": {"electrons_per_atom": 2.8, "centre_eV": -5.2, "lower_mark_eV": -9.7, "upper_mark_eV": -1.8}, "H 1s": {"electrons_per_atom": 0.7, "centre_eV": -5.67, "lower_mark_eV": -10.1, "upper_mark_eV": -2.2}, "N 2p": {"electrons_per_atom": 3.5, "centre_eV": -3.7, "lower_mark_eV": -7.7, "upper_mark_eV": -0.1}}, "shares_within_0.3_eV_of_the_valence_band_top_percent": {"N 2p": 63, "H 1s": 21, "C 2p": 9, "the rest": 8}, "shares_within_0.3_eV_of_the_conduction_band_bottom_percent": {"C 2p": 76, "N 2p": 17, "H 1s": 3, "the rest": 4}, "shares_of_the_highest_filled_state_percent": {"N 2p": 61, "H 1s": 18, "C 2p": 14, "the rest": 8}, "shares_of_the_lowest_empty_state_percent": {"C 2p": 73, "N 2p": 19, "H 1s": 4, "the rest": 4}}, "structure": {"cell": {"a": 6.458, "b": 8.005, "c": 8.555, "alpha": 82.53, "beta": 69.73, "gamma": 72.8}, "sites": [["C", "2i", 0.0019, 0.172, 0.0153], ["C", "2i", 0.1972, 0.0155, 0.0265], ["C", "2i", 0.2749, 0.8343, 0.3738], ["C", "2i", 0.2917, 0.7102, 0.1092], ["C", "2i", 0.3013, 0.3987, 0.6412], ["C", "2i", 0.3162, 0.2837, 0.3874], ["C", "2i", 0.3705, 0.8366, 0.4955], ["C", "2i", 0.3895, 0.7186, 0.2431], ["C", "2i", 0.3988, 0.3972, 0.762], ["C", "2i", 0.4167, 0.2804, 0.5119], ["H", "2i", 0.0678, 0.2855, 0.9656], ["H", "2i", 0.1204, 0.7975, 0.8577], ["H", "2i", 0.1109, 0.9243, 0.3776], ["H", "2i", 0.138, 0.4906, 0.6459], ["H", "2i", 0.2214, 0.5963, 0.1385], ["H", "2i", 0.2794, 0.0449, 0.1075], ["H", "2i", 0.2823, 0.9279, 0.5961], ["H", "2i", 0.3261, 0.9899, 0.9009], ["H", "2i", 0.3089, 0.4876, 0.8632], ["H", "2i", 0.4347, 0.6832, -0.0098], ["N", "2i", 0.1104, 0.8628, 0.0936], ["N", "2i", 0.2313, 0.2906, 0.2867]], "relaxed_in": "r²SCAN+rVV10", "starting_structure": "a measured one from the Crystallography Open Database"}, "ground_state": {"method": "r²SCAN+rVV10", "program": "our DFT code", "energy_above_hull_meV_per_atom": 202, "magnetic_order": "none"}, "notes_on_the_results": {"notes": ["What a shell has below the lowest energy that is counted, as in the 2s bands of N, O and F, is left out, so its count can be short. That limit may run through a band here, so the marks and centres of H 1s may depend on it."]}, "run_times": {"this_property": ["Our DFT code, r²SCAN+rVV10 single point with density of states (44 atoms, 60 k-points, 560-point k-mesh for the density of states): 59 s on 16 vCPUs (AMD EPYC)."]}}